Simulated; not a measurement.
{"formula": "Gd4N2Se2S", "space_group": "C2/m", "property": "magnetic ordering temperature, exchange couplings and magnons", "method": {"name": "r²SCAN fit to collinear orders' energies, with a classical Monte Carlo", "program": "The DFT code and UppASD 6.0.2", "known_error": "Our tests had too few crystals with such spins to give its error."}, "notes": ["These values belong to the calculated collinear order, which may well not be the real one, and another order would have others.", "The couplings are from the energies of collinear orders, with the relaxed crystal held. 24 runs were made, in cells of up to 18 atoms. The k-meshes have 24 to 48 points.", "The Curie–Weiss temperature is much rougher than an ordering temperature, and can have the wrong sign where couplings compete.", "A coupling's neighbours are the number of such pairs that an atom of its first site has, on average.", "With the same couplings, quantum spins S would have mean-field and Curie–Weiss temperatures (S + 1)/S times as large as these classical ones.", "The model leaves out the spins' dipolar energy, which matters where they order at a few kelvin.", "An element's sites are numbered as they come in the structure.", "The remaining notes are on the crystal's structure and ground state.", "The gap in r²SCAN is typically 20 to 30% too narrow, by our tests.", "r²SCAN can choose the wrong magnetic order, or give one to a crystal that really has none."], "caution": "Some of these results are doubtful; see the notes after them.", "structure": {"cell": {"a": 13.396, "b": 3.95, "c": 10.244, "beta": 130.36}, "sites": [["Gd", "4i", 0.2451, 0, 0.3578], ["Gd", "4i", 0.4415, 0, 0.1421], ["N", "4i", 0.3512, 0, 0.6408], ["Se", "4i", 0.1613, 0, 0.7697], ["S", "2a", 0, 0, 0]], "relaxed_in": "r²SCAN", "starting_structure": "a calculated one, made by putting other elements into a structure from the Materials Project or the Crystallography Open Database and relaxing it with the learned potential PET-OMat"}, "values": {"neel_temperature_K": 8.9, "mean_field_temperature_K": 14, "curie_weiss_temperature_K": -22, "model_keeps_the_order": null, "magnon_bandwidth_meV": null, "mean_spins_with_what_they_induce_μB": {"Gd1": 7.0, "Gd2": 7.0}, "chief_couplings": [{"pair": "Gd1–Gd1", "distance_Å": 3.45, "neighbours": 2, "spins": "opposed", "J_meV": -0.41}, {"pair": "Gd1–Gd1", "distance_Å": 3.95, "neighbours": 2, "spins": "parallel", "J_meV": -0.58}, {"pair": "Gd1–Gd1", "distance_Å": 5.42, "neighbours": 1, "spins": "opposed", "J_meV": -0.08}, {"pair": "Gd1–Gd1", "distance_Å": 5.87, "neighbours": 1, "spins": "opposed", "J_meV": -0.28}, {"pair": "Gd1–Gd2", "distance_Å": 3.7, "neighbours": 2, "spins": "opposed", "J_meV": -0.46}, {"pair": "Gd1–Gd2", "distance_Å": 4.0, "neighbours": 1, "spins": "parallel", "J_meV": -0.1}, {"pair": "Gd1–Gd2", "distance_Å": 4.4, "neighbours": 1, "spins": "opposed", "J_meV": -0.3}, {"pair": "Gd1–Gd2", "distance_Å": 4.45, "neighbours": 2, "spins": "parallel", "J_meV": -0.34}, {"pair": "Gd1–Gd2", "distance_Å": 5.62, "neighbours": 2, "spins": "parallel", "J_meV": -0.01}, {"pair": "Gd1–Gd2", "distance_Å": 5.91, "neighbours": 2, "spins": "opposed", "J_meV": -0.79}, {"pair": "Gd1–Gd2", "distance_Å": 6.64, "neighbours": 1, "spins": "opposed", "J_meV": 0.03}, {"pair": "Gd2–Gd2", "distance_Å": 3.95, "neighbours": 2, "spins": "parallel", "J_meV": 0.17}, {"pair": "Gd2–Gd2", "distance_Å": 4.1, "neighbours": 1, "spins": "opposed", "J_meV": 0.06}, {"pair": "Gd2–Gd2", "distance_Å": 4.4, "neighbours": 2, "spins": "opposed", "J_meV": -0.28}, {"pair": "Gd2–Gd2", "distance_Å": 5.7, "neighbours": 2, "spins": "opposed", "J_meV": -0.77}, {"pair": "Gd2–Gd2", "distance_Å": 6.43, "neighbours": 1, "spins": "opposed", "J_meV": -0.08}]}, "ground_state": {"method": "r²SCAN", "program": "dft", "energy_above_hull_meV_per_atom": 0, "magnetic_order": "antiferromagnetic"}, "notes_on_the_results": {"notes": ["They are fitted to E = −Σ J e·e over pairs of unit vectors, so a positive J favours parallel spins. There are 16 couplings, out to 6.6 Å, which take in those of longer bonds. The fit has no separate term for one bond within that reach, at 6.57 Å, so its coupling is either missing or taken in by others. The fit misses the energies by 0.02 meV per spin, where those energies span 4.4 meV per spin.", "All of one atom's couplings add up to: Gd1 +1.96, Gd2 +4.41 meV. In such a sum each counts as positive where it favours this order. In the model, parallel spins lie 4.4 meV per spin above this order, with the structure held.", "Cooled in UppASD, the model ends in a spiral or canted state, under 0.01 meV per spin below this order. That gain is 0.2% of the cooled state's energy. In that state the Gd1–Gd2 pairs at 3.70 Å that are opposed in this order have a mean cosine of −0.90, and the Gd1–Gd1 pairs at 3.95 Å that are parallel in this order have a mean cosine of +0.65. The gain is under twice what the fit misses its own energies by, so it doesn't show which state is really lower.", "In a classical Monte Carlo (UppASD) the cooled state orders at 8.9 K, against 14 K in mean field. That state isn't the collinear order that was calculated, but is nearly level with it and has no net moment either, so its temperatures are taken for the crystal's. Couplings that oppose this order cancel 31% of those that favour it. The Monte Carlo's figure is sensitive to errors in that share."]}, "run_times": {"this_property": ["r²SCAN single point, 17 runs (spin-polarised): from 28 s (9 atoms, 48 k-points) to 53 s (18 atoms, 24 k-points) on 4 vCPUs (Intel Xeon), summing to 10 min.", "r²SCAN single point, 7 runs (18 atoms, 24 k-points, spin-polarised): 7 to 34 s each on 16 vCPUs, summing to 1.8 min.", "UppASD, classical Heisenberg Monte Carlo temperature scan with the model's ground state (4 spins and 36 couplings per cell, supercells of some thousands of spins): 28 s on 16 vCPUs (AMD EPYC).", "Together these used 78 vCPU-minutes."]}}